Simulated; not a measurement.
{"formula": "Mg4Ag3", "space_group": "I4/mmm", "property": "surface energy and work function", "of": {"face": "(1 0 1)", "termination": "half a plane of Ag, with Ag at 0.46 Å and Mg at 0.97 Å beneath it as cut"}, "method": {"name": "r²SCAN on a slab", "program": "dft", "known_error": "In our r²SCAN tests, work functions were 0.2 eV too low on average and up to 0.7 (37 faces of 16 crystals), and five elements' mean surface energies within 21% of measurement; compounds' are untested."}, "notes": ["The surface stress is rough: in our test on one face of a metal, it went from 0.8 to 1.9 N/m with the mesh and the thickness.", "The cut leaves half of one plane on each side, and a face that ends in a whole plane can have very different values.", "The slab is bare and stoichiometric. A learned potential (PET-OMat) chose its cut and starting positions, from which r²SCAN relaxed it. A reconstruction may have been missed, and no other thickness was tried."], "values": {"surface_energy_J_per_m2": 1.07, "work_function_eV": 3.77, "tensile_surface_stress_averaged_over_directions_N_per_m": 1.1, "outer_atoms_move_out_from_slab_middle_A": {"Ag": -0.21}}, "structure": {"cell": {"a": 3.342, "c": 23.336}, "sites": [["Mg", "4e", 0, 0, 0.2935], ["Mg", "4e", 0, 0, 0.4307], ["Ag", "2a", 0, 0, 0], ["Ag", "4e", 0, 0, 0.1399]], "relaxed_in": "r²SCAN", "starting_structure": "a calculated one from the Alexandria database", "slab": {"atoms": 56, "thickness_A": 13.2, "surface_cell": {"a": 3.34, "b": 23.57, "gamma": 90.0}}}, "ground_state": {"method": "r²SCAN", "program": "dft", "energy_above_hull_meV_per_atom": 2, "magnetic_order": "none"}, "notes_on_the_results": {"notes": ["The cut breaks 30.5 Mg–Ag (2.83 to 2.88 Å), 15.2 Mg–Mg (3.11 to 3.34 Å) and 7.6 Ag–Ag (3.27 to 3.34 Å) bonds per nm², for the two new faces together.", "Another cut of this face gives 1.07 J/m², as the mean of its two sides."]}, "run_times": {"this_property": ["The learned potential PET-OMat, first guess at the structure, which DFT may not use (7 atoms): 7 s on 4 vCPUs (Intel Xeon).", "The learned potential PET-OMat, screening and relaxations of candidate slabs, 3 runs (at most 112 atoms): from 39 s (1 face) to 2.4 min (14 faces) on 16 vCPUs (Intel Xeon), summing to 3.7 min.", "r²SCAN relaxation in a fixed cell (7 atoms, 121 k-points, cell with vacuum, 4 steps): 12 s on 4 vCPUs (Intel Xeon).", "r²SCAN relaxation in a fixed cell, 5 runs (cell with vacuum, 4 steps): from 28 s (28 atoms, 33 k-points) to 1.8 min (28 atoms, 44 k-points) on 16 vCPUs, summing to 4.7 min.", "r²SCAN single point, 4 runs (7 atoms): from 24 s (289 k-points, cell with vacuum) to 2.0 min (1,870 k-points) on 4 vCPUs (Intel Xeon), summing to 5.0 min.", "r²SCAN single point, 7 runs: from 19 s (14 atoms, 1,020 k-points) to 2.1 min (28 atoms, 85 k-points, cell with vacuum) on 16 vCPUs, summing to 5.8 min.", "Together these used 4.1 vCPU-hours.", "These runs were for 6 cuts of its faces together."]}}